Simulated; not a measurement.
{"series": "Binding of C₂H₂N₃⁻, to give M(III) with 1 × 1,2,3-triazole, at a net charge of +2", "what_changes": "the element M", "about": "These values are gathered from the members' own records, and the series may have further members that aren't given here. A pair of members is compared in the methods that have both. The methods disagree on it if two put it in opposite orders, each by more than any stated margin, and it's otherwise too close to tell if one is within that margin. Signs are counted likewise. A percentage is null where the mean size is within the margin. Agreement between methods doesn't show that they're right.", "quantities": [{"quantity": "log₁₀ K of binding, with 12 outer waters", "methods_and_checks": ["Single points in def2-TZVPD and SMD water, with any CCSD(T) in a local approximation (DLPNO) and near its basis limit, on B3LYP-D4's structures and vibrations of the lowest forms that a learned potential proposed, at 25 °C. Any CCSD(T) has ωB97M-V's outer waters. All methods share their arrangements, which scatter by about 6 kJ/mol a solute, so small differences between members may be chance. Against 553 binding constants that were measured, or follow from measured constants, ωB97M-V's values with 12 outer waters were 2.5 powers of ten off on average (50% of their mean size), with a mean error of +1.8. The other methods' average misses were: PBE0-D3(BJ) 3.3, r²SCAN-D4 2.9, CCSD(T) 2.5 (on 131). Between like-charged cases that differ only in the ion or the ligand, the 2741 changes were off by 67% of their measured mean size, and 92% of the 1754 of a power of ten or more had the right sign. Within one oxidation state, the 2708 changes were off by 67% of their measured mean size, and 92% of the 1736 of a power of ten or more had the right sign. The check of ωB97M-V, whose marks were 2 powers of ten, 50% and 85%, was missed."], "members": [{"member": "Fe", "note": "[Fe(H₂O)₆]³⁺ + C₂H₂N₃⁻ ⇌ [Fe(C₂H₃N₃)(OH)(H₂O)₄]²⁺ + H₂O.", "ωB97M-V": 6.7, "PBE0-D3(BJ)": 6.3, "r²SCAN-D4": 6.9}, {"member": "Ga", "note": "[Ga(H₂O)₆]³⁺ + C₂H₂N₃⁻ ⇌ [Ga(C₂H₃N₃)(OH)(H₂O)₄]²⁺ + H₂O.", "ωB97M-V": 7.3, "PBE0-D3(BJ)": 7.2, "r²SCAN-D4": 6.5, "CCSD(T)": 7.9}, {"member": "Ru", "note": "[Ru(H₂O)₆]³⁺ + C₂H₂N₃⁻ ⇌ [Ru(C₂H₃N₃)(OH)(H₂O)₄]²⁺ + H₂O.", "ωB97M-V": 15.9, "PBE0-D3(BJ)": 16.2, "r²SCAN-D4": 17.3}, {"member": "In", "note": "[In(H₂O)₆]³⁺ + C₂H₂N₃⁻ ⇌ [In(C₂H₃N₃)(OH)(H₂O)₄]²⁺ + H₂O.", "ωB97M-V": 8.4, "PBE0-D3(BJ)": 7.5, "r²SCAN-D4": 7.5, "CCSD(T)": 8.7}], "agreement": {"margin": 0.5, "all methods": {"on_each_member's_sign": {"agree": 4, "disagree": 0}, "on_each_pair's_order": {"agree": 4, "disagree": 0, "too_close_to_tell": 2}}, "PBE0-D3(BJ) against ωB97M-V": {"on_each_member's_sign": {"agree": 4, "disagree": 0}, "on_each_pair's_order": {"agree": 5, "disagree": 0, "too_close_to_tell": 1}, "mean_difference": -0.275, "mean_absolute_difference_as_percent_of_the_mean_size": 4.4, "mean_absolute_difference_in_changes_between_members_as_percent_of_their_mean_size": 13.6}, "r²SCAN-D4 against ωB97M-V": {"on_each_member's_sign": {"agree": 4, "disagree": 0}, "on_each_pair's_order": {"agree": 5, "disagree": 0, "too_close_to_tell": 1}, "mean_difference": -0.025, "mean_absolute_difference_as_percent_of_the_mean_size": 8.6, "mean_absolute_difference_in_changes_between_members_as_percent_of_their_mean_size": 27.5}, "CCSD(T) against ωB97M-V": {"on_each_member's_sign": {"agree": 2, "disagree": 0}, "on_each_pair's_order": {"agree": 1, "disagree": 0}, "mean_difference": 0.45, "mean_absolute_difference_as_percent_of_the_mean_size": 5.7, "mean_absolute_difference_in_changes_between_members_as_percent_of_their_mean_size": 27.3}}}, {"quantity": "log₁₀ K of binding, with no outer waters", "methods_and_checks": ["Single points in def2-TZVPD and SMD water, with any CCSD(T) in a local approximation (DLPNO) and near its basis limit, on B3LYP-D4's structures and vibrations of the lowest forms that a learned potential proposed, at 25 °C. Each species' form was chosen by ωB97M-V, allowing for outer waters, and so needn't be its lowest without them, or in another method. Against 553 binding constants that were measured, or follow from measured constants, ωB97M-V's values with no outer waters were 9.3 powers of ten off on average (185% of their mean size), with a mean error of +9.3. The other methods' average misses were: PBE0-D3(BJ) 10.0, r²SCAN-D4 10.1, LC-ωPBE-D3(BJ) 10.4, CCSD(T) 9.1 (on 188). Between like-charged cases that differ only in the ion or the ligand, the 2741 changes were off by 121% of their measured mean size, and 93% of the 1754 of a power of ten or more had the right sign. Within one oxidation state, the 2708 changes were off by 120% of their measured mean size, and 93% of the 1736 of a power of ten or more had the right sign. The check of ωB97M-V, whose marks were 2 powers of ten, 50% and 85%, was missed."], "members": [{"member": "Fe", "note": "[Fe(H₂O)₆]³⁺ + C₂H₂N₃⁻ ⇌ [Fe(C₂H₃N₃)(OH)(H₂O)₄]²⁺ + H₂O.", "ωB97M-V": 21.6, "PBE0-D3(BJ)": 23.1, "r²SCAN-D4": 23.6, "LC-ωPBE-D3(BJ)": 24.3}, {"member": "Ga", "note": "[Ga(H₂O)₆]³⁺ + C₂H₂N₃⁻ ⇌ [Ga(C₂H₃N₃)(OH)(H₂O)₄]²⁺ + H₂O.", "ωB97M-V": 17.8, "PBE0-D3(BJ)": 18.9, "r²SCAN-D4": 18.5, "LC-ωPBE-D3(BJ)": 19.6, "CCSD(T)": 18.5}, {"member": "Ru", "note": "[Ru(H₂O)₆]³⁺ + C₂H₂N₃⁻ ⇌ [Ru(C₂H₃N₃)(OH)(H₂O)₄]²⁺ + H₂O.", "ωB97M-V": 27.7, "PBE0-D3(BJ)": 30.6, "r²SCAN-D4": 32.1, "LC-ωPBE-D3(BJ)": 29.7}, {"member": "In", "note": "[In(H₂O)₆]³⁺ + C₂H₂N₃⁻ ⇌ [In(C₂H₃N₃)(OH)(H₂O)₄]²⁺ + H₂O.", "ωB97M-V": 15.5, "PBE0-D3(BJ)": 16.7, "r²SCAN-D4": 16.4, "LC-ωPBE-D3(BJ)": 17.1, "CCSD(T)": 15.8}], "agreement": {"margin": 0.5, "all methods": {"on_each_member's_sign": {"agree": 4, "disagree": 0}, "on_each_pair's_order": {"agree": 6, "disagree": 0}}, "PBE0-D3(BJ) against ωB97M-V": {"on_each_member's_sign": {"agree": 4, "disagree": 0}, "on_each_pair's_order": {"agree": 6, "disagree": 0}, "mean_difference": 1.67, "mean_absolute_difference_as_percent_of_the_mean_size": 8.1, "mean_absolute_difference_in_changes_between_members_as_percent_of_their_mean_size": 14.1}, "r²SCAN-D4 against ωB97M-V": {"on_each_member's_sign": {"agree": 4, "disagree": 0}, "on_each_pair's_order": {"agree": 6, "disagree": 0}, "mean_difference": 2.0, "mean_absolute_difference_as_percent_of_the_mean_size": 9.7, "mean_absolute_difference_in_changes_between_members_as_percent_of_their_mean_size": 30.2}, "LC-ωPBE-D3(BJ) against ωB97M-V": {"on_each_member's_sign": {"agree": 4, "disagree": 0}, "on_each_pair's_order": {"agree": 6, "disagree": 0}, "mean_difference": 2.03, "mean_absolute_difference_as_percent_of_the_mean_size": 9.8, "mean_absolute_difference_in_changes_between_members_as_percent_of_their_mean_size": 8.7}, "CCSD(T) against ωB97M-V": {"on_each_member's_sign": {"agree": 2, "disagree": 0}, "on_each_pair's_order": {"agree": 1, "disagree": 0}, "mean_difference": 0.5, "mean_absolute_difference_as_percent_of_the_mean_size": 3.0, "mean_absolute_difference_in_changes_between_members_as_percent_of_their_mean_size": 17.4}}}, {"quantity": "the product's shortest bond from the centre to that ligand, in Å", "methods_and_checks": ["B3LYP-D4 in C-PCM water, with no outer waters. Each species' form was chosen by ωB97M-V, allowing for outer waters, and so needn't be its lowest without them, or in another method."], "members": [{"member": "Fe", "note": "In [Fe(C₂H₃N₃)(OH)(H₂O)₄]²⁺.", "B3LYP-D4": 2.121}, {"member": "Ga", "note": "In [Ga(C₂H₃N₃)(OH)(H₂O)₄]²⁺.", "B3LYP-D4": 2.049}, {"member": "Ru", "note": "In [Ru(C₂H₃N₃)(OH)(H₂O)₄]²⁺.", "B3LYP-D4": 2.022}, {"member": "In", "note": "In [In(C₂H₃N₃)(OH)(H₂O)₄]²⁺.", "B3LYP-D4": 2.242}]}]}